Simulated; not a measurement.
{"formula": "RbInNpCl6", "space_group": "P4_2nm", "property": "orbital make-up of the electronic states", "method": {"name": "r²SCAN+U (U = 1 eV on Np), with Löwdin's projections of the states", "program": "dft", "known_error": "We haven't tested it with a U on an f shell, and without a U another choice of orbitals often changes a share by 10 to 60% of itself, and typically moves a centre by 0.1 eV, or by 0.3 for an early metal's d and 0.7 for a metal's p."}, "notes": ["The DFT code projects the states on free atoms' orbitals, made orthogonal by Löwdin's method, and our own script averages over energy, so counts and shares are approximate.", "A shell's centre is the mean energy of the middle 80% of its filled states, over all its element's atoms, and its marks are the means around their 10% and 90% points. Its count includes its share of the bonds, so a formally empty shell has one too.", "Energies are from the valence-band top, and states are counted down to −12 eV, or −17 for Rb 4p, In 5s, In 5p, Np 6d and Cl 3p. A shell may have gaps between its marks, so its centre is a mean and needn't be a level. Weight in a distant band can pull a mark far out, and the centre too.", "The U lowers the filled states of the shell that it acts on and raises the empty ones, so these figures depend on its size.", "In reality the 5f states of Np are much changed by spin–orbit coupling and by correlation, which are left out, so their figures are only a rough guide.", "The shares of the highest filled and the lowest empty state are means over any states that are degenerate with them. Those within 0.3 eV can differ, since a flatter band nearby can outweigh that state.", "The rest of the states lies in shells that aren't named, such as most elements' outer s, or in no orbital, as between the atoms. Most metals' empty p shells aren't projected on, so their neighbours' counts and shares take in part of that weight.", "The d shell of Np is wide enough to take in part of the neighbours' states, so its weight in the filled states can be too high.", "These states are calculated without spin–orbit coupling, which would split In 5p and Rb 4p.", "The remaining notes are on the crystal's structure and ground state.", "The ground state's moments on neptunium are the spins alone, without the orbital moments that spin–orbit coupling brings. The real moments on neptunium, and their order, may be quite different, or they may vanish.", "r²SCAN+U can choose the wrong magnetic order, or give one to a crystal that really has none."], "caution": "The crystal's structure or ground state is in some doubt; see the notes after the results.", "structure": {"cell": {"a": 7.041, "c": 13.636}, "sites": [["Rb", "2a", 0, 0, 0], ["In", "2a", 0, 0, 0.3312], ["Np", "2a", 0, 0, 0.663], ["Cl", "4c", 0.1759, 0.1759, 0.5188], ["Cl", "4c", 0.1856, 0.1856, 0.7995], ["Cl", "4c", 0.2373, 0.2373, 0.1671]], "relaxed_in": "r²SCAN+U (U = 1 eV on Np)", "starting_structure": "a calculated one from the Alexandria database"}, "values": {"filled_shells": {"Rb 4p": {"electrons_per_atom": 6.0, "centre_eV": -9.51, "lower_mark_eV": -9.6, "upper_mark_eV": -9.5}, "In 5s": {"electrons_per_atom": 1.9, "centre_eV": -1.64, "lower_mark_eV": -4.0, "upper_mark_eV": -0.1}, "In 5p": {"electrons_per_atom": 0.7, "centre_eV": null, "lower_mark_eV": null, "upper_mark_eV": -2.0}, "Np 6d": {"electrons_per_atom": 2.1, "centre_eV": null, "lower_mark_eV": null, "upper_mark_eV": -2.4}, "Np 5f": {"electrons_per_atom": 3.8, "centre_eV": -1.44, "lower_mark_eV": -2.3, "upper_mark_eV": -0.7}, "Cl 3p": {"electrons_per_atom": 5.4, "centre_eV": -2.23, "lower_mark_eV": -3.4, "upper_mark_eV": -1.3}}, "shares_within_0.3_eV_of_the_valence_band_top_percent": {"In 5s": 51, "Cl 3p": 36, "Np 5f": 7, "Np 6d": 3, "the rest": 3}, "shares_within_0.3_eV_of_the_conduction_band_bottom_percent": {"Np 5f": 84, "Cl 3p": 13, "In 5p": 1, "In 5s": 1, "the rest": 2}, "shares_of_the_highest_filled_state_percent": {"In 5s": 42, "Cl 3p": 38, "Np 5f": 13, "Np 6d": 1, "the rest": 6}, "shares_of_the_lowest_empty_state_percent": {"Np 5f": 86, "Cl 3p": 10, "In 5p": 1, "the rest": 2}, "other_spins_edge_below_the_valence_band_top_eV": 0.07, "other_spins_edge_above_the_conduction_band_bottom_eV": 0.72, "top_and_bottom_have_opposite_spins": false}, "ground_state": {"method": "r²SCAN+U", "program": "dft", "energy_above_hull_meV_per_atom": 145, "magnetic_order": "ferromagnetic", "kind_of_order_is_decided_in_this_method": false}, "notes_on_the_results": {"notes": ["Part of In 5p lies far down, among the s bands, which pull its lower mark down to −14.3 eV, and can pull its centre too, which comes out at −4.71 eV, so neither is given as a value.", "Part of Np 6d lies far down, among the s bands, which pull its lower mark down to −14.5 eV, and can pull its centre too, which comes out at −5.01 eV, so neither is given as a value.", "The highest energy at which Rb 4p holds most of the states is −9.47 eV, and the next band begins 5.40 eV above that.", "The remaining notes are on the crystal's structure and ground state.", "The magnetic order is undecided, since the lowest states are too close to rank with confidence. The spins lie 7.0 Å or more apart and hardly couple, so they would be paramagnetic at all but the lowest temperatures.", "The gap depends on the order: in r²SCAN+U and on the same k-points, another state, with opposed spins and no net moment, has a gap that is 0.07 eV wider.", "The electrons with a U may settle in several states, and this is the lowest that a search found in this cell."]}, "run_times": {"this_property": ["r²SCAN+U single point with density of states (18 atoms, 48 k-points, 256-point k-mesh for the density of states, spin-polarised): 4.7 min on 16 vCPUs (Intel Xeon)."]}}